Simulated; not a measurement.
{"formula": "Na2PdSe2", "space_group": "Cmc2_1", "property": "spin–orbit splittings at the band edges", "method": {"name": "r²SCAN with spin–orbit coupling", "program": "dft", "known_error": "In our tests on 11 semiconductors with no atom heavier than tellurium, r²SCAN's split-off energies were typically 5% under the measured ones (in Carrier and Wei, arXiv:cond-mat/0403409), while its gaps are usually too narrow, and its spin splittings have had only one test against measurement (Sakano et al., arXiv:1205.3005)."}, "notes": ["The bands, and so the gap, were made self-consistent with spin–orbit coupling, with no atom moved.", "Coordinates of k are in the reciprocal axes of the conventional cell."], "caution": "Some of these results are doubtful; see the notes after them.", "values": {"r²SCAN_gap_without_the_coupling_eV": 0.91, "r²SCAN_gap_with_the_coupling_eV": 0.9, "valence_top_at": "near k = (0.01, 1, 0)", "conduction_bottom_at": "near k = (0.25, 0.08, 0)", "valence_spin_splitting_meV": 4, "valence_spin_splitting_coefficient_α_eV_Å": 0.09, "conduction_spin_splitting_meV": 1}, "structure": {"cell": {"a": 3.711, "b": 10.707, "c": 11.319}, "sites": [["Na", "4a", 0, 0.0634, 0], ["Na", "4a", 0, 0.3242, 0.2205], ["Pd", "4a", 0, 0.3648, 0.8788], ["Se", "4a", 0, 0.0468, 0.2592], ["Se", "4a", 0, 0.2225, 0.4998]], "relaxed_in": "r²SCAN", "starting_structure": "a calculated one from the Materials Project"}, "ground_state": {"method": "r²SCAN", "program": "dft", "energy_above_hull_meV_per_atom": 0, "magnetic_order": "none"}, "notes_on_the_results": {"notes": ["r²SCAN's gap with the coupling, 0.90 eV, is well under HSE06's with spin–orbit coupling, 1.54, which can make the spin splittings many times too large.", "Without the coupling, neither edge is a threefold level that lies clear of the other bands, so no split-off energy is given.", "Spins at the valence edge: the band's two branches lie 4.1 meV apart. The edge lies 0.024 Å⁻¹ from the zone-boundary point k = (0, 1, 0), where time reversal makes them meet, and under 1 meV higher than the band there. Near that point they part by 2αk, with a linear coefficient α of 0.09 eV Å along [1 0 0], under 0.05 along [0 1 0], and next to nothing at right angles to both. The spins turn the opposite way to k as k goes round the point, in Dresselhaus's pattern. Their component along any one axis makes up at most 85% of their squared length, with each direction of k weighted by its splitting squared. Rashba's pattern makes up 14% of the spins' squared length, with the same weights.", "Spins at the conduction edge: the band's two branches lie 1.1 meV apart. The edge is a valley away from the k-points at which time reversal makes them meet, so it has no linear coefficient.", "The remaining notes are on the crystal's structure and ground state.", "An estimate puts this formula's other structure higher. It rests on a stored DFT result in the DFT code's r²SCAN+rVV10, shifted by a fit to the scale of the DFT code's r²SCAN. Only the shift depends on a structure that a learned potential relaxed.", "At its size, the gap in r²SCAN is typically 20 to 40% too narrow, by our tests, and can be under half the real one."]}, "run_times": {"this_property": ["r²SCAN+SOC single point with band energies (10 atoms, 48 k-points, with a search for the band edges over many further k-points): 31 s on 16 vCPUs (AMD EPYC)."]}}